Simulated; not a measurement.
{"formula": "Y3ScO6", "space_group": "Cmc2_1", "property": "point defect", "of": {"defect": "Mg on Y's site", "site": ["Y", "8b", 0.1998, 0.3874, 0.053]}, "method": {"name": "HSE06 supercell at one k-point, with the atoms held where r²SCAN left them after a search in PBEsol, and corrected for its size", "program": "VASP 6.6.1, with our DFT code for the band gap and the permittivities, and pydefect 0.10.1 for the correction", "known_error": "Only two deep acceptors' levels were checked, which were 0.06 and 0.13 eV deeper than measured; it binds localised holes less deeply than our study in r²SCAN, by up to 2 eV in the widest gaps."}, "notes": ["This Mg has no valence electron left to give once the defect's charge is −1, so at +1 the further holes are on the host's atoms. Only the nearest neighbours are listed, so longer bonds may be left out.", "The remaining notes are on the crystal's structure and ground state.", "The gap in r²SCAN is typically 20 to 30% too narrow, by our tests."], "caution": "Some of these results are doubtful; see the notes after them.", "values": {"host_band_gap_eV": 5.39, "stable_charges": [1, -1], "transition_levels": [{"charges": "+1/-1", "above_valence_band_eV": 1.0, "below_conduction_band_eV": 4.39}]}, "structure": {"cell": {"a": 8.909, "b": 10.938, "c": 5.533}, "sites": [["Y", "4a", 0, 0.1028, 0], ["Y", "8b", 0.1998, 0.3874, 0.053], ["Sc", "4a", 0, 0.3388, 0.57], ["O", "4a", 0, 0.2775, 0.2254], ["O", "4a", 0, 0.4825, 0.8346], ["O", "8b", 0.1557, 0.2477, 0.7494], ["O", "8b", 0.1608, 0.0147, 0.2743]], "relaxed_in": "r²SCAN", "starting_structure": "a calculated one from the Alexandria database"}, "ground_state": {"method": "r²SCAN", "program": "our DFT code", "energy_above_hull_meV_per_atom": 66, "magnetic_order": "none"}, "notes_on_the_results": {"notes": ["Charges from +3 to −1 were calculated, in a supercell of 80 atoms whose images lie 10.5 Å apart. There, at one mean-value k-point, away from Γ, VASP relaxed 16 defect structures with PBEsol, and then, with r²SCAN, the best at each charge that the defect held. A relaxation stops, often at its first step in the second functional, once it is predicted to gain under 4 meV more in the first or 8 meV in the second, and that gain is counted. One that runs out of steps may have up to 50 meV left. The size correction (after Kumagai and Oba) uses a static permittivity of 14.4 to 17.9 by axis. Of two sites it is on the one that is lowest at a charge of −1, by 0.55 eV in PBEsol. Its other charges were started only there, and on another site its levels may differ.", "VASP then ran HSE06 on four of the defect's structures and on the perfect cell, with the atoms held. Those are the states that were stable in r²SCAN or might become so, and the hybrid hasn't tested any other charge. The valence-band top is the perfect cell's highest level, moved by r²SCAN's step from its k-point to the true top, and the gap of 5.4 eV is HSE06's by our DFT code.", "As the Fermi level rises through the gap, the defect's charge goes from +1 to −1. (+1/−1) lies 1.00 eV above the valence-band top and 4.39 eV below the conduction-band bottom. It takes more than one electron at once (negative U), and there the charge 0 lies 0.12 eV higher.", "Counting from the valence-band top, the study from r²SCAN's energies, in the same gap, has (+1/0) unsettled at 0.53 eV; (0/−1) at 1.23 eV. That study's energy at a charge of 0 isn't plain r²SCAN's, whose self-interaction tends to spread a carrier. The trapped hole's energy is taken from its orbital, as calculated in the same structure without that carrier.", "At a charge of −1, it has 5 O at 2.06 to 2.38 Å, where Y had 6 O at 2.23 to 2.39 Å (of which 1 O is now 2.64 Å away), and lies 0.3 Å off the site. At a charge of +1, it has 6 O at 1.99 to 2.41 Å, where Y had 6 O at 2.23 to 2.39 Å, and lies 0.4 Å off the site, and one O atom has moved 1.5 Å off its site, and two O have formed a bond of 1.51 Å.", "At a charge of +1, HSE06 leaves a force of 1.0 eV/Å, net of any in the perfect cell, on an atom, so that state might gain up to some tenths of an eV by relaxing. With self-interaction taken out, the study in r²SCAN traps a hole 1.23 eV from the valence-band top, at a charge of 0. Methods can differ by half an eV or more on such a carrier, even on one structure.", "HSE06 often makes so wide a gap too narrow, by a few tenths of an eV or, in the widest, by over 2 eV, so levels may lie further from one edge or both than is given, and one just inside the true gap may be missed.", "The remaining notes are on the crystal's structure and ground state.", "The crystal lies 66 meV per atom above another structure of this formula, one built by analogy with a form of Ho₃ScO₆, in space group R-3."]}, "run_times": {"this_property": ["Our DFT code, r²SCAN single point (20 atoms, 36 k-points): 12 s on 4 vCPUs (AMD EPYC).", "Our DFT code, HSE06 single point with band energies (20 atoms, 36 k-points, bands at 3 k-points): 87 s on 16 vCPUs (AMD EPYC).", "Our DFT code, r²SCAN single point with band energies (20 atoms, 64 k-points, bands at 4 k-points): 14 s on 4 vCPUs (AMD EPYC).", "Our DFT code, r²SCAN DFPT Γ-point phonons, permittivity and Born charges with their ground state (20 atoms, 36 k-points, further k-points of its own for the field's response): 52 s on 16 vCPUs (AMD EPYC).", "pydefect, finite-size charge corrections, 28 runs: 2 to 4 s each on 4 vCPUs, summing to 68 s.", "Its runs, timed or not, include those on the perfect crystal, and the semilocal search for the defect's structures."]}}